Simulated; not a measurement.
{"formula": "Mg2Zn3Al2", "space_group": "C2/m", "property": "plasma frequency and Fermi velocity", "method": {"name": "r²SCAN", "program": "The DFT code and BoltzTraP2 26.3.1", "known_error": "In our tests on 28 metals, its plasma frequencies missed the measured ones by 13% in the median and were mostly too high, most of all in the magnets Fe and FeSn, at 1.7 and 2.6 times the measured."}, "notes": ["BoltzTraP2 interpolated the bands from 11089 irreducible k-points. The sums over the Fermi surface are at 300 K, without spin–orbit coupling. The plasma frequency is Drude's, unscreened. All electrons are taken to have one mean free path λ, which isn't calculated. Correlations that make electrons heavier are left out."], "values": {"plasma_frequency_eV": 8.48, "rms_fermi_velocity_1e5_m_per_s": 12.3, "resistivity_times_mean_free_path_1e-16_ohm_m2": 8.78, "lowest_plasma_frequency_eV": 7.58, "highest_plasma_frequency_eV": 9.14, "resistivity_times_mean_free_path_along_best_axis_1e-16_ohm_m2": 7.84, "resistivity_times_mean_free_path_along_worst_axis_1e-16_ohm_m2": 10.5}, "structure": {"cell": {"a": 9.116, "b": 4.076, "c": 6.373, "beta": 98.25}, "sites": [["Mg", "4i", 0.4309, 0, 0.2658], ["Zn", "2a", 0, 0, 0], ["Zn", "4i", 0.2809, 0, 0.8497], ["Al", "4i", 0.1478, 0, 0.4288]], "relaxed_in": "r²SCAN", "starting_structure": "a calculated one from the Alexandria database"}, "ground_state": {"method": "r²SCAN", "program": "dft", "energy_above_hull_meV_per_atom": 117, "magnetic_order": "none"}, "notes_on_the_results": {"notes": ["The plasma frequency is 9.14 eV at 26° from the normal to the ab plane, 8.64 along b and 7.58 at 6° from [10−1], with a root mean square of 8.48. On their own k-mesh, these sums have 0.31 states per eV and atom at the Fermi level.", "The resistivity times λ is 7.84 × 10⁻¹⁶ Ω m² at 25° from the normal to the ab plane, 8.44 along b and 10.5 at 7° from [10−1], with a harmonic mean of 8.78."]}, "run_times": {"this_property": ["r²SCAN single point with band energies, 18 runs (7 atoms, 400 k-points): from 6 s (bands at 518 k-points) to 25 s (bands at 1,386 k-points) on 16 vCPUs, summing to 4.4 min.", "BoltzTraP2, band interpolation and Boltzmann transport, 3 runs (7 atoms, 6 bands): from 13 s (205 irreducible k-points) to 15 s (1,411 irreducible k-points) on 4 vCPUs (AMD EPYC), summing to 41 s.", "BoltzTraP2, band interpolation and Boltzmann transport, 2 runs (7 atoms, 6 bands): 37 s (3,784 irreducible k-points) and 6.0 min (11,089 irreducible k-points) on 32 vCPUs (AMD EPYC).", "Together these used 4.7 vCPU-hours."]}}